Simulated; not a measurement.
{"step": "cyclo[C(CHC)CH(O)CHCHCHCH]* → cyclo[C(CHC)CH(O)CCHCHCH]* + H*", "face": "Ru(10-15)", "about": "Part of a network of reactions for the thermal atomic layer deposition of Ru on itself. The slab was cut from the crystal at rev-vdW-DF2's lattice (a = 2.711, c = 4.276 Å), and is 7.2 Å thick, with its lowest 50% of atoms held. It has narrow (0001) terraces, between steps of both close-packed sorts. In rev-vdW-DF2's tests of this slab with Cl, CO and an adatom, a finer k-mesh than the energies' moved an energy of adsorption by up to 0.01 eV (0.6%), a wider cell (where the site was the same) by 0.01 eV (0.6%), and more held layers by 0.13 eV (7.0%), where the percentages are of those energies' mean size.", "method": "Plane-wave PAW DFT in our DFT code. rev-vdW-DF2 made the structures and vibrations, from starts that learned potentials proposed, and r²SCAN+rVV10, optB88-vdW and RPBE are single points on those structures. optB88-vdW is close kin to rev-vdW-DF2, so their agreement shows little, and RPBE has no dispersion, so it binds large fragments too weakly. A star marks what is adsorbed. Each fragment is alone in its cell on a clean face, where a film that grows is crowded and rough. Energies are electronic, with no zero-point energy unless they say so. The slab is Ru80, with its lowest 40 atoms held, in a cell of 1.35 nm² by 22.5 Å, with a dipole correction. Its k-mesh is 2×2 shifted for structures and 3×3 for energies, which are extrapolated from a Gaussian smearing of 0.2 eV. Each energy had a search for lower electronic states. rev-vdW-DF2's also tested for a magnet, and the other methods have spin only where it found one. Wavenumbers are with the slab held still, so by the reduced mass the stretch of a bond to one of its atoms is too low, by up to about half where that atom is much the lighter. Reactants and products are each at their lowest found, and apart, from runs that aren't among those timed here. Atoms count as bonded within 1.22 times the sum of their covalent radii plus 0.1 Å, and hollows of different stacking aren't told apart.", "search": "The learned potential PET-MAD began 18 scans and 40 guesses with the bonds half made, and refined the lowest, which it also tried at 24 other places. Another learned potential climbed from 32 copies of the lowest tops. DFT tried 4 of the lowest paths, and a lower one may exist. Moves between sites and conformers are taken to be faster than the step. One calculator jumped between all these structures, which is the likely cause of any warning on its trajectory's energy.", "known_errors": ["Against 15 barriers of small molecules on Ru, Rh, Ir and NiAl, derived from measurements (three are those of functionals that match molecular beams, one of them RPBE), the mean absolute error was 0.41 eV (46% of the mean size) in rev-vdW-DF2, 0.50 (55%) in r²SCAN+rVV10, 0.35 (39%) in optB88-vdW and 0.16 (18%) in RPBE. On average rev-vdW-DF2 put the 7 from the gas 0.56 eV (77%) too low, the 5 splittings on the surface 0.29 eV (31%) too low and the 3 recombinations 0.28 eV (22%) too high. In rev-vdW-DF2, 29 differences between them of over 0.2 eV (0.87 on average) were 58% off, and 86% had the right sign. So rev-vdW-DF2 missed our pass mark (0.2 eV and 25%, with differences under 50% off and 85% right in sign). RPBE met it. Trends between faces are barely tested. No measured case had a halogen, a precursor or a large ligand, or was on Mo or a silicide.", "A random 162 steps were searched again on PET-MAD alone, about three times as hard and from another seed. In rev-vdW-DF2 its top was over 0.1 eV lower (about 14% of a typical barrier) in 24, and that much higher in 11. Only 10 of the lower ones were converged saddles that lead to the products, and those were at most 0.5 eV lower.", "As a test of the program alone, VASP made r²SCAN+rVV10 single points on the same structures for 1099 steps of smaller fragments without spin. Its barriers differed from our DFT code's by a mean 0.004 eV (0.6% of their mean size), and by at most 0.03."], "outcome": "The top is a saddle that was converged on DFT's forces, with a negative curvature along its mode. DFT relaxations from its two sides gave the structures before and after it. Those could stop at 0.05 eV/Å, so either may be a shelf and no true minimum.", "top_above_the_reactants_eV": {"rev-vdW-DF2": 1.56, "r²SCAN+rVV10": 1.54, "optB88-vdW": 1.54, "RPBE": 1.63, "range": "0.09 eV, 6% of their mean size (0.02 eV without RPBE)"}, "reaction_energy_eV": {"rev-vdW-DF2": 0.48, "r²SCAN+rVV10": 0.38, "optB88-vdW": 0.52, "RPBE": 0.84, "range": "0.46 eV, 83% of their mean size (0.14 eV without RPBE)", "signs": "agree"}, "rates": {"about": "By transition-state theory, at kT/h over the highest in free energy of the top and the two sides, with no tunnelling, diffusion or count of equivalent paths. Where two fragments meet, a constant is per site, and is to be multiplied by both coverages. The adsorbate's atoms vibrate harmonically on a rigid slab, with imaginary modes and those under 50 cm⁻¹ raised to that, which understates the entropy of what is loosely bound.", "°C": [200, 300, 400], "forward": {"rev-vdW-DF2_zero_point_change_to_the_top_eV": -0.14, "rev-vdW-DF2_prefactor_over_the_top_at_300_°C_per_s": "8.3e+12", "log10_rate_constant_per_s": {"rev-vdW-DF2": [-2.3, 0.4, 2.3], "r²SCAN+rVV10": [-2.0, 0.6, 2.5], "optB88-vdW": [-2.1, 0.6, 2.5], "RPBE": [-3.0, -0.2, 1.8], "range": [1.0, 0.8, 0.7], "range_without_RPBE": [0.3, 0.2, 0.2]}}, "backward": {"rev-vdW-DF2_zero_point_change_to_the_top_eV": 0.01, "rev-vdW-DF2_prefactor_over_the_top_at_300_°C_per_s": "1.3e+13", "log10_rate_constant_per_s": {"rev-vdW-DF2": [1.4, 3.5, 4.9], "r²SCAN+rVV10": [0.7, 2.9, 4.4], "optB88-vdW": [2.1, 4.1, 5.5], "RPBE": [4.5, 6.1, 7.1], "range": [3.8, 3.2, 2.7], "range_without_RPBE": [1.4, 1.2, 1.1]}}}, "in_rev-vdW-DF2": {"apart": {"cyclo[C(CHC)CH(O)CHCHCHCH]*": "C to 4 Ru; C to 1 Ru (×5); C to 2 Ru; O to 1 Ru", "cyclo[C(CHC)CH(O)CCHCHCH]*": "C to 3 Ru; C to 1 Ru (×5); C to 2 Ru; O to 2 Ru", "H*": "H to 2 Ru"}, "along_the_path": {"before": {"eV_against_the_top_on_the_structures_mesh": -0.97, "parting_C11–H12_Å": 1.1, "bonded": "C to 3 Ru; C to 1 Ru (×5); O to 2 Ru"}, "top": {"eV_against_the_top_on_the_structures_mesh": 0.0, "parting_C11–H12_Å": 1.63, "bonded": "C to 3 Ru; C to 1 Ru (×4); C to 2 Ru; H to 1 Ru; O to 2 Ru"}, "after": {"eV_against_the_top_on_the_structures_mesh": -0.57, "parting_C11–H12_Å": 2.57, "bonded": "C to 3 Ru; C to 1 Ru (×4); C to 2 Ru; H to 2 Ru; O to 2 Ru"}}, "at_the_top": {"bonds_to_the_slab_Å": {"C1–Ru(s)": [1.97, 2.04, 2.1], "C2–Ru(s)": [2.26], "C5–Ru(s)": [2.33], "C7–Ru(s)": [2.25], "C9–Ru(s)": [2.22], "C11–Ru(s)": [2.02, 2.22], "H12–Ru(s)": [1.7], "O15–Ru(s)": [2.1, 2.16]}, "own_bonds_Å": {"C1–C2": 1.42, "C2–C4": 1.46, "C4–C5": 1.43, "C5–C7": 1.43, "C7–C9": 1.42, "C9–C11": 1.44, "C4–C13": 1.53, "C11–C13": 1.51, "C13–O15": 1.43}, "bader_charge_e": -1.46, "bader_charges_e": {"C1": -0.49, "C2": -0.1, "C4": -0.07, "C5": -0.12, "C7": -0.09, "C9": -0.08, "C11": -0.25, "C13": 0.51, "O15": -0.97}, "work_function_eV": {"clean": 4.87, "with_it": 4.31}, "d_band_centre_of_the_bonded_atoms_when_clean_eV": -1.44, "largest_move_of_a_slab_atom_Å": 0.17, "wavenumbers_cm-1": "923i 142 171 178 227 286 318 354 386 408 458 461 463 489 502 539 559 626 652 702 786 811 825 837 884 938 989 1017 1077 1129 1158 1184 1221 1234 1253 1329 1342 1405 1419 1684 2830 2956 2985 3089 3100", "structure_Å": "C1 0.00 0.00 0.76; C2 1.18 -0.59 1.29; H3 1.10 -1.45 1.97; C4 2.47 0.10 1.30; C5 3.63 -0.65 1.68; H6 3.51 -1.74 1.76; C7 4.82 -0.06 2.20; H8 5.59 -0.68 2.67; C9 4.98 1.35 2.07; H10 5.89 1.85 2.39; C11 3.94 2.03 1.35; H12 4.05 3.66 1.48; C13 2.49 1.62 1.50; H14 2.07 1.86 2.50; O15 1.66 2.35 0.59; Ru(s) 0.25 1.44 -0.66; Ru(s) 0.54 -1.37 -0.74; Ru(s) -1.81 -0.22 0.01; Ru(s) 4.81 0.49 0.02; Ru(s) 4.58 3.28 -0.10; Ru(s) 2.25 2.92 -1.42"}}, "run_times": ["a search for a fragment's poses with the learned potential PET-MAD (95 atoms): 888 s on 16 vCPUs (AMD EPYC).", "a search for a step's saddles with the learned potential PET-MAD (95 atoms): 1,245 s on 16 vCPUs (Intel Xeon).", "rev-vdW-DF2 search for a saddle and its ends in our DFT code, with the learned potential PET-MAD choosing the steps, 2 runs (95 atoms): 871 to 1,259 s each on 16 vCPUs (AMD EPYC, Intel Xeon).", "rev-vdW-DF2 relaxation of a slab in our DFT code (80 atoms): 45 s on 16 vCPUs (AMD EPYC).", "rev-vdW-DF2 single point on a slab in our DFT code, with a search for lower electronic states, 3 runs (80 to 95 atoms): 29 to 778 s each on 16 vCPUs (AMD EPYC).", "r²SCAN+rVV10 single point on a slab in our DFT code, with a search for lower electronic states, 2 runs (80 to 95 atoms): 156 to 275 s each on 16 vCPUs (AMD EPYC, Intel Xeon).", "optB88-vdW single point on a slab in our DFT code, with a search for lower electronic states, 2 runs (80 to 95 atoms): 54 to 87 s each on 16 vCPUs (AMD EPYC, Intel Xeon).", "RPBE single point on a slab in our DFT code, with a search for lower electronic states, 2 runs (80 to 95 atoms): 37 to 120 s each on 16 vCPUs (AMD EPYC, Intel Xeon).", "searches for saddles and their ends with a learned potential, and not DFT (95 atoms): 12 s on one shared H100.", "rev-vdW-DF2 force constants of an adsorbate by finite differences in our DFT code, 3 runs (95 atoms): 1,348 to 2,017 s each on 16 vCPUs (Intel Xeon)."]}